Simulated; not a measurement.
{"step": "Si• + H₂O → Si–OH + H", "site": "a dangling bond on Si, backed by two C and one N", "place": "0.6 Å into the 4H-SiC from interface 1, 4H-SiC(11-20) under nitrided SiO₂", "stack": "nitrided SiO₂ on 4H-SiC(11-20)", "series": ["a molecule that passivates one dangling bond and frees an H atom (at H162, a dangling bond on Si, backed by two C and one N) in a stack of nitrided SiO₂ on 4H-SiC(11-20), by the molecule", "the step X• + H₂O → X–OH + H (X is the site's own atom), at the dangling bonds in a stack of nitrided SiO₂ on 4H-SiC(11-20)"], "model": "The clean cell has 251 atoms and is 10.7 × 10.1 Å in the plane. It repeats 15 Å of 4H-SiC and 12 Å of amorphous SiO₂, with no vacuum. In the plane the 4H-SiC has r²SCAN's lattice constant (a = 3.078 Å). The film is one small, fully bonded network of about 2.3 g/cm³, which stands in for the glass. Each face has seven Si–O and one C–Si bonds to the film, with six threefold N atoms in place of C. The cell is one of 48 networks that were annealed by switching bonds under a model of springs, with four H atoms on chosen sorts of site. The learned potential PET-MAD relaxed the lowest, and r²SCAN chose among eight for a low energy, a clean gap, a small field in the channel and a usual density. The cell was aged until 47 anneals and pushes with PET-MAD proposed nothing that r²SCAN put 0.01 eV lower. r²SCAN then relaxed its atoms and its period. A real interface has many local structures, and this is only one.", "method": "Plane-wave PAW DFT in our DFT code, with waves that fade out about a cutoff of 510 eV and end at 561, the one k-point (¼, ¼, ¼) and 0.01 eV of Gaussian smearing. A model of springs sketched routes for this step, with its possible partners and the sides from which they meet. A learned potential followed those, and proposed 4 routes. The meta-GGA r²SCAN took a single point at each one's top, and relaxed the ends of each, with all atoms free in a fixed lattice. It ran a climbing-image nudged elastic band of five inner images on 2 of them, and the one with about the lowest top is given, with a preference for the named bonds and for low ends. The screened hybrid HSE06 then relaxed that route's ends and band again. The values in the double range-separated hybrid HISS and the long-range corrected hybrid LC-ωPBE are single points on HSE06's structures. The values in r²SCAN+rVV10 and the GGA RPBE are single points on r²SCAN's structures. The periodic images of each stage's fitted dipole are removed by this study's own model of layered dielectrics. Every functional's start, top and end were solved with a search for lower electronic states. This is one step at one site of one model, and another mechanism can be lower. The energies have no vibrations, tunnelling or temperature.", "known_errors": "Against 10 measured activation energies of H₂'s reaction with dangling bonds and of the H's loss, with zero-point terms, HSE06 was 0.35 eV off on average (16% of their size). That missed our marks, but beat predicting no change between like cases. The others' mean misses were: HISS 0.36 eV (17%), r²SCAN 0.39 eV (18%). At the Si and Ge of a channel, its barriers counted from H₂ in the gas were on average 0.33 eV too low (21%), and its energies to free an H atom 0.48 eV too high (18%). Some of the measured barriers count from H₂ dissolved in the oxide, which could move that first error by 0.1 eV (6%) either way. Those are all in Si, SiGe, SiC or SiO₂, and no other material's, passivant's or step's energy was checked. In 162 cases drawn at random, a wider search from another seed found a top over 0.1 eV lower in r²SCAN for 11, by up to 1.05 eV (65% of its barrier). In 124 cases, VASP's r²SCAN barrier on the same structures differed by 0.01 eV on average (0.9%). A site alone was relaxed once from the clean stack's structure, with no search for lower forms. ", "notes": ["In HSE06 and r²SCAN the step between the relaxed ends differs from its name, as Si157–O252 is bonded at both ends.", "In r²SCAN another route's start, with the reactants placed otherwise, lies 0.05 eV under this one's, so the barrier from there is that much higher."], "conventions": "The reaction energy is the end's less the start's. Each is this route's own local minimum, with the reactants or the products side by side, and their lowest form can lie well under it. Atoms keep their numbers in the clean stack, but for added ones and the site's own H, which follow those, and z runs across the layers. Each near atom is given in one periodic image, so a bond may cross the cell's edge. An IAO charge is an atom's charge in our DFT code's intrinsic atomic orbitals.", "bonds_in_HSE06": {"broken": ["O252–H254"]}, "barrier_eV": {"HSE06": 0.88, "HISS": 0.95, "LC-ωPBE": 1.04, "r²SCAN": 0.73, "r²SCAN+rVV10": 0.71, "RPBE": 0.81}, "reverse_barrier_eV": {"HSE06": 0.9, "HISS": 1.16, "LC-ωPBE": 1.32, "r²SCAN": 0.88, "r²SCAN+rVV10": 0.87, "RPBE": 0.61}, "reaction_energy_eV": {"HSE06": -0.02, "HISS": -0.21, "LC-ωPBE": -0.28, "r²SCAN": -0.15, "r²SCAN+rVV10": -0.16, "RPBE": 0.2}, "eV over the neutral dangling bond alone and H₂O in the gas": {"start": {"HSE06": 0.05, "HISS": 0.07, "LC-ωPBE": 0.17, "r²SCAN": -0.13, "r²SCAN+rVV10": -0.35, "RPBE": 0.43}, "top": {"HSE06": 0.93, "HISS": 1.03, "LC-ωPBE": 1.21, "r²SCAN": 0.6, "r²SCAN+rVV10": 0.36, "RPBE": 1.24}, "end": {"HSE06": 0.03, "HISS": -0.13, "LC-ωPBE": -0.12, "r²SCAN": -0.28, "r²SCAN+rVV10": -0.51, "RPBE": 0.63}}, "agreement_of_the_functionals": {"spread_of_the_barrier": "0.33 eV, or 38% of HSE06's barrier", "all_give_the_reaction_energy_one_sign": false}, "paths": {"HSE06": {"distance_along_it_angstrom": [0.0, 0.54, 1.08, 1.75, 2.42, 3.08, 3.82], "uncorrected_energy_eV": [0.0, 0.07, 0.85, 0.14, 0.07, 0.0, -0.05], "lengths_angstrom": {"Si157–O252": [1.94, 1.95, 1.75, 1.62, 1.62, 1.62, 1.62], "O252–H254": [0.97, 0.96, 1.16, 1.92, 2.14, 2.28, 2.52]}}, "r²SCAN": {"distance_along_it_angstrom": [0.0, 0.92, 1.56, 2.24, 3.03, 3.71, 3.72], "uncorrected_energy_eV": [0.0, 0.71, 0.02, -0.05, -0.13, -0.18, -0.18], "lengths_angstrom": {"Si157–O252": [1.94, 1.76, 1.62, 1.63, 1.63, 1.63, 1.63], "O252–H254": [0.97, 1.15, 1.89, 2.12, 2.31, 2.53, 2.53]}}}, "hydrogen's_vibrations_in_r²SCAN": {"moving_atoms_with_all_others_held": ["H254"], "harmonic_modes_per_cm": {"start": [465, 1185, 3508], "top": ["1189i", 369, 929], "end": [307, 380, 589]}, "zero_point_energy_to_add_eV": {"barrier": {"H": -0.239, "D": -0.169}, "reverse_barrier": {"H": 0.001, "D": 0.001}, "reaction_energy": {"H": -0.241, "D": -0.17}}}, "rates": {"about": "Estimates as (kT/h) exp(−barrier/kT), with any zero-point term above, and with no entropy or tunnelling. They are for atoms that already lie as at that end, so the supply of a reactant isn't in them. A barrier under 0.15 eV has none, nor has a path with no top between its ends, or an end that is held or that lies over a dip. The isotope ratio is from the harmonic partition functions of the modes above. An error of 0.1 eV is a factor of 18 at 125 °C, and of 6 at 400 °C.", "forward at 125 °C": {"log10_per_second": {"HSE06": 4.8, "HISS": 3.9, "LC-ωPBE": 2.8, "r²SCAN": 6.7, "r²SCAN+rVV10": 7.0, "RPBE": 5.7}, "spread_in_decades": 4.2, "rate_over_that_with_D_for_every_moving_H": 7.3}, "forward at 400 °C": {"log10_per_second": {"HSE06": 8.3, "HISS": 7.8, "LC-ωPBE": 7.1, "r²SCAN": 9.5, "r²SCAN+rVV10": 9.6, "RPBE": 8.9}, "spread_in_decades": 2.5, "rate_over_that_with_D_for_every_moving_H": 3.2}, "reverse at 125 °C": {"log10_per_second": {"HSE06": 1.5, "HISS": -1.8, "LC-ωPBE": -3.8, "r²SCAN": 1.8, "r²SCAN+rVV10": 1.9, "RPBE": 5.2}, "spread_in_decades": 9.0, "rate_over_that_with_D_for_every_moving_H": 1.3}, "reverse at 400 °C": {"log10_per_second": {"HSE06": 6.4, "HISS": 4.5, "LC-ωPBE": 3.3, "r²SCAN": 6.6, "r²SCAN+rVV10": 6.6, "RPBE": 8.6}, "spread_in_decades": 5.3, "rate_over_that_with_D_for_every_moving_H": 1.4}}, "electrons_in_HSE06": {"gap of 4H-SiC, eV": 3.13, "start": {"iao_charges": {"O252": -0.66, "H253": 0.42, "H254": 0.43, "Si157": 1.12}, "hirshfeld_spins": {"Si157": 0.21, "Si129": 0.09, "Si125": 0.08, "Si139": 0.08}, "localised orbitals over the valence edge of 4H-SiC": [{"eV": 2.63, "spin": "up", "filling": 1.0, "largest_shares": {"Si157": 0.2, "Si129": 0.07, "Si125": 0.07, "Si139": 0.06}}]}, "top": {"iao_charges": {"O252": -0.69, "H253": 0.41, "H254": 0.14, "Si157": 1.23}, "hirshfeld_spins": {"H254": 0.24, "Si157": 0.13, "O252": 0.12, "Si186": 0.04}, "localised orbitals over the valence edge of 4H-SiC": [{"eV": 3.3, "spin": "up", "filling": 1.0, "largest_shares": {"H254": 0.33, "Si157": 0.11, "O252": 0.09, "H253": 0.05}}]}, "end": {"iao_charges": {"O252": -0.82, "H253": 0.4, "H254": 0.01, "Si157": 1.39}, "hirshfeld_spins": {"H254": 0.72}, "localised orbitals over the valence edge of 4H-SiC": [{"eV": -1.13, "spin": "up", "filling": 1.0, "largest_shares": {"H254": 0.39}}]}}, "ends_in_HSE06": {"start": [{"atom": "O252", "bonds_angstrom": {"H254": 0.97, "H253": 0.973, "Si157": 1.939}, "bond_angles_degrees": [109.3, 116.4, 128.3]}, {"atom": "H253", "bonds_angstrom": {"O252": 0.973}}, {"atom": "H254", "bonds_angstrom": {"O252": 0.97}}, {"atom": "Si157", "bonds_angstrom": {"N148": 1.741, "C144": 1.852, "C158": 1.87, "O252": 1.939}, "bond_angles_degrees": [90.1, 99.4, 106.1, 110.2, 117.5, 126.0]}], "end": [{"atom": "O252", "bonds_angstrom": {"H253": 0.958, "Si157": 1.621}, "bond_angles_degrees": [122.6]}, {"atom": "H253", "bonds_angstrom": {"O252": 0.958}}, {"atom": "H254", "bonds_angstrom": {}}, {"atom": "Si157", "bonds_angstrom": {"O252": 1.621, "N148": 1.753, "C144": 1.892, "C158": 1.895}, "bond_angles_degrees": [102.5, 102.6, 110.2, 111.1, 113.9, 116.3]}]}, "near_atoms_in_HSE06_angstrom": {"start": {"H254": [0.26, 0.66, -0.16], "O252": [-0.42, 0.66, -0.84], "H253": [-1.3, 0.7, -0.42], "O231": [1.9, -0.08, 1.24], "Si157": [0.1, 1.33, -2.59], "O230": [2.04, -1.75, -0.75], "Si186": [2.11, -1.65, 0.87], "O228": [-2.61, -0.07, 0.83], "N148": [1.58, 0.41, -2.5], "Si147": [1.55, -1.33, -2.3], "Si188": [-2.69, -1.6, 0.3], "O199": [-0.81, -1.03, 3.1], "O198": [-2.72, -1.51, -1.28], "O244": [1.24, 2.0, 2.57], "O194": [0.51, 3.53, 0.55], "O220": [-2.68, 2.47, 1.38], "Si183": [-3.24, 1.03, 1.83], "C158": [-0.08, 3.16, -2.28], "C144": [-1.06, 0.55, -3.8], "Si185": [0.82, 3.5, 2.13], "Si143": [-0.98, -1.34, -3.85], "O243": [-2.62, 3.41, -1.04], "O217": [-2.77, 0.76, 3.32], "Si129": [2.46, 1.19, -3.86], "Si151": [-1.82, 3.85, -2.39], "Si139": [0.79, 3.69, -3.9], "Si125": [-0.11, 1.21, -5.35]}, "top, those over 0.1 Å from the start": {"H254": [0.0, 0.0, 0.0], "H253": [-1.43, 0.81, -0.51], "O231": [2.13, -0.11, 1.3], "Si157": [-0.05, 1.26, -2.38], "O228": [-2.69, -0.12, 0.88]}, "end, those over 0.1 Å from the start": {"H254": [-0.52, 0.99, 1.58], "O252": [-0.53, 0.62, -0.91], "H253": [-1.39, 0.82, -0.53], "O231": [2.02, -0.1, 1.32], "Si157": [-0.04, 1.22, -2.34], "O228": [-2.72, -0.11, 0.85]}}, "other_routes_in_r²SCAN": ["Its top lies 0.27 eV over the given one's."], "run_times": ["r²SCAN relaxation in our DFT code (251 atoms): 35 s on 16 vCPUs (AMD EPYC).", "r²SCAN single point with a search for lower states in our DFT code, 2 runs (250 to 251 atoms): 76 to 155 s each on 16 vCPUs (AMD EPYC).", "sketches of the reaction's routes from a model of springs: 3 s on 2 vCPUs (AMD EPYC).", "searches for saddles and their ends with a learned potential, and not DFT (253 atoms): 79 s on one shared H100.", "r²SCAN single point in our DFT code, 4 runs (253 atoms): 52 to 71 s each on 16 vCPUs (AMD EPYC).", "r²SCAN relaxation of a reaction's end in our DFT code, 9 runs (250 to 253 atoms): 106 to 217 s each on 16 vCPUs (AMD EPYC, Intel Xeon).", "r²SCAN elastic band in our DFT code, 2 runs (253 atoms): 2,181 to 2,486 s each on 16 vCPUs (AMD EPYC).", "r²SCAN single point with a search for lower states in our DFT code, 3 runs (253 atoms): 12 to 13 s each on one H100.", "HSE06 relaxation in our DFT code (251 atoms): 246 s on 16 vCPUs (AMD EPYC).", "HSE06 single point with a search for lower states in our DFT code, 2 runs (250 to 251 atoms): 25 to 27 s each on one H200.", "HSE06 relaxation of a reaction's end in our DFT code, 2 runs (253 atoms): 30 to 37 s each on one H100.", "HSE06 elastic band in our DFT code (253 atoms): 289 s on one H100.", "HSE06 single point with a search for lower states in our DFT code, 3 runs (253 atoms): 34 s each on one H100.", "HSE06 relaxation of a reaction's end in our DFT code (250 atoms): 17 s on one H200.", "HISS single point with a search for lower states in our DFT code, 3 runs (253 atoms): 48 to 67 s each on one H100.", "HISS single point with a search for lower states in our DFT code, 2 runs (250 to 251 atoms): 45 s each on one H200.", "RPBE single point with a search for lower states in our DFT code, 3 runs (253 atoms): 12 s each on one H100.", "RPBE single point with a search for lower states in our DFT code, 2 runs (250 to 251 atoms): 72 to 109 s each on 16 vCPUs (AMD EPYC).", "r²SCAN+rVV10 single point with a search for lower states in our DFT code, 3 runs (253 atoms): 13 s each on one H100.", "r²SCAN+rVV10 single point with a search for lower states in our DFT code, 2 runs (250 to 251 atoms): 129 to 166 s each on 16 vCPUs (AMD EPYC).", "LC-ωPBE single point with a search for lower states in our DFT code, 3 runs (253 atoms): 61 to 82 s each on one H100.", "LC-ωPBE single point with a search for lower states in our DFT code, 2 runs (250 to 251 atoms): 67 to 84 s each on one H200.", "r²SCAN displacements of hydrogen in our DFT code, 3 runs (253 atoms): 208 to 361 s each on 16 vCPUs (AMD EPYC, Intel Xeon)."]}